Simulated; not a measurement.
{"formula": "In2Te2Se", "space_group": "Cc", "property": "point defect", "of": {"defect": "Te on Se's site"}, "method": {"name": "r²SCAN+rVV10 supercell at one k-point, searched from several starting structures in PBEsol, corrected for its size, and set against HSE06's band edges", "program": "VASP 6.6.1, with our DFT code for the band edges and the permittivity, and pydefect 0.10.1 for the correction", "known_error": "This sort of defect wasn't checked systematically, but donors' levels deeper than 0.1 eV were 0.4 eV from measured ones on average, and anion vacancies' 0.6 eV; formation energies were 0.5 eV off for Schottky and Frenkel pairs, nearly all in halides, and a like calculation of neutral oxygen vacancies was 0.8 eV off."}, "notes": ["Charges from +2 to −2 were calculated, in a supercell of 50 atoms whose images lie 12.2 Å apart. There, at one mean-value k-point, away from Γ, VASP relaxed 18 defect structures with PBEsol, and then, with r²SCAN+rVV10, the best at each charge that the defect held. A relaxation stops, often at its first step in the second functional, once it is predicted to gain under 4 meV more in the first or 8 meV in the second, and that gain is counted. One that runs out of steps may have up to 50 meV left. The size correction (after Kumagai and Oba) uses a static permittivity of 10.8 to 15.1 by axis.", "The remaining notes are on the crystal's structure and ground state.", "The gap in r²SCAN+rVV10 is typically 20 to 30% too narrow, by our tests.", "With spin–orbit coupling a gap in r²SCAN+rVV10 is usually too narrow, so it needn't be nearer the real one than the gap without."], "caution": "Some of these results are doubtful; see the notes after them.", "structure": {"cell": {"a": 7.445, "b": 12.829, "c": 7.536, "beta": 109.44}, "sites": [["In", "4a", 0, 0.0895, 0], ["In", "4a", 0.046, 0.2575, 0.5094], ["Te", "4a", 0.1494, 0.2773, 0.9034], ["Te", "4a", 0.1939, 0.076, 0.3937], ["Se", "4a", 0.1397, 0.4185, 0.3629]], "relaxed_in": "r²SCAN+rVV10", "starting_structure": "a calculated one, made by putting other elements into a structure from the Materials Project or the Crystallography Open Database and relaxing it with the learned potential PET-OMat"}, "values": {"host_band_gap_eV": 1.69, "stable_charges": [0], "transition_levels": [], "formation_energy_with_fermi_level_at_valence_band_top_eV": {"+2": 0.96, "+1": 0.08, "0": -0.01}, "formation_energy_with_fermi_level_in_mid_gap_eV": -0.01, "growth_for_these_energies": {"favours_the_defect": "most", "chemical_potentials_from_elements_at_0_K_eV": {"Te": 0.0, "Se": -0.42}, "in_equilibrium_with": ["the phases into which the crystal would decompose, in its place", "solid In₂Te₃ from our own calculations", "solid In₂Se₃ (structure by analogy)"]}}, "ground_state": {"method": "r²SCAN+rVV10", "program": "our DFT code", "energy_above_hull_meV_per_atom": 11, "magnetic_order": "none"}, "notes_on_the_results": {"notes": ["Aligned by the mean electrostatic potential, HSE06's valence-band top lies 0.24 eV below r²SCAN+rVV10's, and its conduction-band bottom 0.16 eV above r²SCAN+rVV10's, whose gap is 1.28 eV with the supercell's settings. These values leave out spin–orbit coupling, which narrows the ground state's gap by 0.17 eV. Unless it is said below, a deep level stays put while those edges move, so its depth changes by that edge's shift.", "The defect is neutral at every Fermi level, with no level in the gap. No positive state was found to be stable in the gap (though the crossing (+1/0) lies only 0.10 eV inside the valence band). No negative state was found to be stable in the gap (though the crossing (0/−2) lies only 0.38 eV inside the conduction band).", "At a charge of 0, it has 2 In at 2.73 Å, where Se had 2 In at 2.54 Å.", "At a charge of −2 it or the atoms near it can rearrange, but the best such structure that was found misses being stable by 0.76 eV where it comes nearest: it has 2 In at 2.70 to 3.03 Å, where Se had 2 In at 2.54 Å, and lies 0.7 Å off the site, and one In atom has moved 0.7 Å off its site.", "These energies put the crystal 11 meV per atom above its competing phases of other formulas, which is within the functional's error, so it is taken as level with them, which narrows the chemical potentials' range or fixes them.", "These numbers aren't settled, and are only for information. With the Fermi level at the valence-band top, the formation energy came out at 4.12 eV at a charge of −2.", "When neutral it costs about nothing, so it mixes freely with the host.", "At a charge of +2 and +1, where it isn't stable, the last carriers may be the band's own, which only so small a cell holds near the defect. An electron that might trap itself beside it wasn't sought. Only the nearest neighbours are listed, so longer bonds may be left out."]}, "run_times": {"this_property": ["Our DFT code, r²SCAN single point, 2 runs (10 atoms): 18 s (3×3×3 k-mesh) and 29 s (5×5×5 k-mesh) on 4 vCPUs.", "Our DFT code, r²SCAN single point with band energies, 3 runs (10 atoms): from 8 s (3×3×3 k-mesh, bands at 5 k-points) to 52 s (3×3×3 k-mesh, bands at 76 k-points) on 4 vCPUs, summing to 79 s.", "Our DFT code, HSE06 single point with band energies (10 atoms, 60 k-points, bands at 3 k-points): 2.7 min on 32 vCPUs (Intel Xeon).", "Our DFT code, r²SCAN DFPT Γ-point phonons, permittivity and Born charges with their ground state (10 atoms, 84 k-points, 135-point k-mesh for the density and further k-points of its own for the field's response): 7.0 min on 4 vCPUs (AMD EPYC).", "pydefect, finite-size charge corrections, 17 runs: 2 to 3 s each on 4 vCPUs (AMD EPYC), summing to 47 s.", "Its runs, timed or not, include those on the perfect crystal, and any on an element, but not those behind its hull of competing phases."]}}